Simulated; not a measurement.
{"formula": "PtS2", "space_group": "P6_3mc", "property": "second-order optical susceptibility", "method": {"name": "r²SCAN perturbation theory to third order, for the electrons at low frequency with the ions held, on the structure from r²SCAN+rVV10", "program": "The DFT code, with our own scripts for the figures over directions", "known_error": "In our tests on CdTe, ZnGeP₂, GaAs and ZnO, whose gaps in r²SCAN are under 1.5 eV, the largest entries were 1.2, 1.2, 1.35 and 3.2 times those measured with infrared light (ZnO's by Zu et al., arXiv:2304.14532), and a smaller entry was far rougher."}, "notes": ["The response has local fields but no excitons, and keeps r²SCAN's own gap, which is about 1.2 eV on its k-mesh, though a mesh can miss the band edges.", "d is half of χ⁽²⁾, in Voigt's notation with x along a and z along c. Symmetry, and Kleinman's at low frequency, gives the entries that aren't listed, and all change sign in the inverted crystal.", "A powder's d is Kurtz and Perry's root mean square over orientations, which ignores phase matching. The largest d is a size, without its sign.", "The values leave out spin–orbit coupling."], "caution": "The crystal's structure or ground state is in some doubt; see the notes after the results.", "structure": {"cell": {"a": 3.538, "c": 10.69}, "sites": [["Pt", "2b", "1/3", "2/3", 0], ["S", "2a", 0, 0, 0.1159], ["S", "2b", "1/3", "2/3", 0.3845]], "relaxed_in": "r²SCAN+rVV10", "starting_structure": "a calculated one from the Open Quantum Materials Database"}, "values": {"powder_d_pm_per_V": 58.5, "largest_d_with_pump_and_harmonic_polarised_alike_pm_per_V": 73.1, "light_polarised_for_that_d": "at θ = 33° from z, at any φ", "d_pm_per_V": {"d33": -68.9, "d31": -43.5}, "refractive_indices_for_light_polarised": {"across c": 3.865, "along c": 2.741}, "miller_ratio_pm_per_V": 0.039}, "ground_state": {"method": "r²SCAN+rVV10", "program": "dft", "energy_above_hull_meV_per_atom": 0, "magnetic_order": "none"}, "notes_on_the_results": {"notes": ["Miller's ratio is the powder's d over the cube of the mean linear susceptibility. The run bounds its own numerical error at 0.47 pm/V in an entry of d.", "The remaining notes are on the crystal's structure and ground state.", "At its size, the gap in r²SCAN+rVV10 is typically 20 to 40% too narrow, by our tests, and can be under half the real one."]}, "run_times": {"this_property": ["r²SCAN DFPT Raman tensors and χ⁽²⁾ with their ground state (6 atoms, 147 k-points, 576-point k-mesh for the density and further k-points of its own for the field's response): 48 s on 16 vCPUs (Intel Xeon)."]}}